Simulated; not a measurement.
{"formula": "Hf5AgSn3", "space_group": "P6_3/mcm", "property": "electric field gradients and quadrupole couplings", "method": {"name": "r²SCAN", "program": "dft", "known_error": "In our tests on 74 crystals, 83 quadrupole couplings of various elements lay typically 10% from the measured ones, and within 25% four times in five, though small ones can be far off."}, "notes": ["The gradients are for atoms at rest. Vzz is the tensor's principal value of largest size. A coupling is the size of eQVzz/h, for the isotope's tabulated quadrupole moment Q (Stone, IAEA, INDC(NDS)-0833, 2021). A site's number counts its element's sites in the structure's order.", "Spin–orbit coupling is left out, which can move the gradients at and beside Hf and Sn. In our tests it moved some heavy elements' by next to nothing, and Bi's in Bi₂Se₃ by over half."], "caution": "Some of these results are doubtful; see the notes after them.", "values": {"sites": {"Hf1": {"Vzz_1e21_V_per_m2": -2.95, "asymmetry": 0.0, "Vzz_axis": "along c (towards a neighbouring Hf)", "isotope": "177Hf", "quadrupole_coupling_size_MHz": 240, "highest_NQR_line_MHz": 51.5}, "Hf2": {"Vzz_1e21_V_per_m2": -7.55, "asymmetry": 0.42, "Vzz_axis": "at right angles to c", "isotope": "177Hf", "quadrupole_coupling_size_MHz": 615, "highest_NQR_line_MHz": 129}, "Ag": {"Vzz_1e21_V_per_m2": -3.78, "asymmetry": 0.0}, "Sn": {"Vzz_1e21_V_per_m2": 4.86, "asymmetry": 0.41}}}, "structure": {"cell": {"a": 8.632, "c": 5.859}, "sites": [["Hf", "4d", "1/3", "2/3", 0], ["Hf", "6g", 0.2846, 0, 0.25], ["Ag", "2b", 0, 0, 0], ["Sn", "6g", 0.6225, 0, 0.25]], "relaxed_in": "r²SCAN", "starting_structure": "a calculated one from the Materials Cloud three-dimensional crystals database, as copied in the data set Massive Atomic Diversity"}, "ground_state": {"method": "r²SCAN", "program": "dft", "energy_above_hull_meV_per_atom": 28, "magnetic_order": "none"}, "notes_on_the_results": {"notes": ["At Ag and Sn, a coarser mesh of k-points may change the gradient by up to a quarter, or by 0.04 × 10²¹ V/m² where it is small."]}, "run_times": {"this_property": ["r²SCAN single point with electric field gradients, 2 runs (18 atoms): 26 s (324 k-points) and 31 s (704 k-points) on 16 vCPUs (AMD EPYC)."]}}